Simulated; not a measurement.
{"formula": "SrMg2Au4", "space_group": "I4/mmm", "property": "electric field gradients and quadrupole couplings", "method": {"name": "r²SCAN", "program": "dft", "known_error": "These runs use's own PAW data, which differ from the ground state's."}, "notes": ["The gradients are for atoms at rest. Vzz is the tensor's principal value of largest size. A coupling is the size of eQVzz/h, for the isotope's tabulated quadrupole moment Q (Stone, IAEA, INDC(NDS)-0833, 2021).", "Spin–orbit coupling is left out, which can move the gradients at and beside Au. In our tests it moved some heavy elements' by next to nothing, and Bi's in Bi₂Se₃ by over half."], "caution": "Some of these results are doubtful; see the notes after them.", "structure": {"cell": {"a": 7.126, "c": 5.651}, "sites": [["Sr", "2a", 0, 0, 0], ["Mg", "4d", 0, 0.5, 0.25], ["Au", "8h", 0.3029, 0.3029, 0]], "relaxed_in": "r²SCAN", "starting_structure": "a calculated one from the Alexandria database"}, "values": {"sites": {"Sr": {"Vzz_1e21_V_per_m2": 1.24, "asymmetry": 0.0, "isotope": "87Sr", "quadrupole_coupling_size_MHz": 9.15, "highest_NQR_line_MHz": 1.52}, "Mg": {"Vzz_1e21_V_per_m2": -0.34, "asymmetry": 0.0, "isotope": "25Mg", "quadrupole_coupling_size_MHz": 1.62, "highest_NQR_line_MHz": 0.485}, "Au": {"Vzz_1e21_V_per_m2": 15.5, "asymmetry": 0.7, "Vzz_axis": "at right angles to c (towards a neighbouring Sr)", "isotope": "197Au", "quadrupole_coupling_size_MHz": 205, "highest_NQR_line_MHz": 110}}}, "ground_state": {"method": "r²SCAN", "program": "dft", "energy_above_hull_meV_per_atom": 22, "magnetic_order": "none"}, "notes_on_the_results": {"notes": ["At Au, a coarser mesh of k-points changes the gradient by 6%.", "By Löwdin's projections in the DFT code, Au's d orbitals hold 9.77 electrons, and dxy + dx²−y² − (dxz + dyz)/2 − dz² is +0.01, with z along the axis of Vzz. These counts move charge from anions to cations, so they compare only between sites with like neighbours, and to about 0.03 electron. A positive imbalance makes Vzz more positive, but uneven p orbitals, which aren't counted, often outweigh it.", "The gradient at Au is less sure than the known error says. Those of linear gold(I) were 11 to 38% too small, and those of square-planar gold(III) up to 1.9 mm/s off, most of all where the measured one is near zero.", "At Sr and Mg, a coarser mesh of k-points may change the gradient by up to a quarter, or by 0.04 × 10²¹ V/m² where it is small."]}, "run_times": {"this_property": ["r²SCAN single point with electric field gradients (7 atoms, 2,560 k-points): 59 s on 4 vCPUs (Intel Xeon).", "r²SCAN single point with electric field gradients on a coarser k-mesh as a check (7 atoms, 11×11×11 k-mesh): 65 s on 4 vCPUs (Intel Xeon).", "r²SCAN single point (7 atoms, 9×9×9 k-mesh): 19 s on 4 vCPUs (AMD EPYC).", "Together these used 9.5 vCPU-minutes."]}}